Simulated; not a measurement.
{"formula": "C10H11N3O3", "space_group": "Cc", "property": "refractive index and optical absorption", "method": {"name": "r²SCAN+rVV10 by independent particles, moved to HSE06's gap, without excitons, local fields, phonons or spin–orbit coupling", "program": "dft", "known_error": "In our tests on three crystals of molecules or rare-gas atoms the refractive index was 6 to 9% too high, partly because their relaxed cells are denser than the measured ones."}, "notes": ["Local fields, which are strong in a molecule or a molecular ion, would lower the index most along its bonds, and can halve the birefringence, though they hardly changed a carbonate's.", "The onsets rest on HSE06's gap, which is too narrow in such crystals, and leave out excitons, which lower a real edge and so take back much of that error, or reverse it. In our two tests, that gap lay 0.3 and 0.4 eV above the measured edge of absorption.", "Coordinates of k are in the reciprocal axes of the conventional cell.", "The remaining notes are on the crystal's structure and ground state.", "In a crystal of molecules, the gap in r²SCAN+rVV10 was typically 35 to 45% narrower than by G₀W₀ in our tests."], "values": {"refractive_index_at_long_wavelengths": 1.87, "electronic_permittivity": 3.51, "refractive_index_at_589_nm": 1.98, "refractive_index_at_589_nm_by_polarisation": {"at 4° from a": 1.68, "nearly perpendicular to the ab plane": 1.96, "along b": 2.26}, "birefringence_at_long_wavelengths": 0.441, "birefringence_at_589_nm": 0.576, "abbe_number": 8.9, "onset_of_direct_absorption_at_1_per_μm_eV": 3.25, "onset_above_band_gap_eV": 0.03, "onset_of_direct_absorption_at_10_per_μm_eV": 3.36, "direct_absorption_at_589_nm_per_μm": 0, "efficiency_of_an_ideal_solar_cell_0.5_μm_thick_by_direct_absorption_percent": 2.5}, "structure": {"cell": {"a": 10.909, "b": 8.168, "c": 10.942, "beta": 101.86}, "sites": [["C", "4a", 0, 0.0213, 0], ["C", "4a", 0.0226, 0.1665, 0.338], ["C", "4a", 0.0689, 0.082, 0.5891], ["C", "4a", 0.0904, 0.275, 0.4257], ["C", "4a", 0.1128, 0.2309, 0.5536], ["C", "4a", 0.1347, 0.4276, 0.3848], ["C", "4a", 0.2732, 0.2178, 0.0302], ["C", "4a", 0.3263, 0.0615, 0.9971], ["C", "4a", 0.4066, 0.0337, 0.5988], ["C", "4a", 0.4763, 0.4796, 0.8737], ["H", "4a", 0.0068, 0.2005, 0.2402], ["H", "4a", 0.0908, 0.0501, 0.6872], ["H", "4a", 0.1258, 0.45, 0.2851], ["H", "4a", 0.1964, 0.4326, 0.6007], ["H", "4a", 0.2229, 0.2923, 0.8444], ["H", "4a", 0.3165, 0.1571, 0.2737], ["H", "4a", 0.3526, 0.13, 0.6331], ["H", "4a", 0.4224, 0.4392, 0.3045], ["H", "4a", 0.445, 0.0461, 0.1767], ["H", "4a", 0.4828, 0.0911, 0.5637], ["H", "4a", 0.464, 0.364, 0.5279], ["O", "4a", 0.1783, 0.329, 0.6434], ["O", "4a", 0.2746, 0.2553, 0.1401], ["O", "4a", 0.3489, 0.1304, 0.363], ["N", "4a", 0.1824, 0.4663, 0.9683], ["N", "4a", 0.2236, 0.3206, 0.9355], ["N", "4a", 0.2975, 0.0177, 0.8819]], "relaxed_in": "r²SCAN+rVV10", "starting_structure": "a measured one from the Crystallography Open Database"}, "ground_state": {"method": "r²SCAN+rVV10", "program": "dft", "energy_above_hull_meV_per_atom": 288, "magnetic_order": "none"}, "notes_on_the_results": {"notes": ["Every transition is moved up by 0.78 eV, which makes the least direct gap 3.22 eV, as in HSE06. That is also its band gap.", "The transition across r²SCAN+rVV10's least direct gap, at the zone-boundary point k = (0.5, 0.5, 0), is weak: its Kane energy 2|p|²/m is 0.07 eV, as a mean over polarisations. The first transition at that point whose mean Kane energy is 1 eV or more lies 0.19 eV higher.", "Some polarisation reaches 1 per μm at 3.23 eV, and at 3.91 eV all of them do, a spread of 0.68 eV. The first polarisation lies along b and the last nearly perpendicular to the ab plane, 90° apart.", "Up to 10 eV, the mean ε₂, smoothed by 0.1 eV, has 6 peaks, of which the lowest in energy and the most prominent are 4.5 at 3.5 eV, 2.9 at 4.2 eV, 2.8 at 5.4 eV and 1.3 at 7.3 eV."]}, "run_times": {"this_property": ["HSE06 single point with band energies (54 atoms, 30 k-points, bands at 4 k-points): 45 s on 32 vCPUs (AMD EPYC).", "r²SCAN+rVV10 single point with independent-particle optics (54 atoms, 32 k-points, 206 bands, k·p interpolation between the k-points): 41 s on 16 vCPUs (AMD EPYC).", "r²SCAN+rVV10 single point with independent-particle optics (54 atoms, 32 k-points, 1 k-point for the optics, 69 empty bands): 33 s on 16 vCPUs (AMD EPYC).", "Together these used 44 vCPU-minutes."]}}